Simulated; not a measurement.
{"property": "adsorption energy beyond DFT", "adsorbate": "F", "adsorbate_name": "fluorine atom", "adsorbate_formula": "F", "surface": "bare θ-TaN(0001), ending in Ta", "series": ["Adsorption of single atoms on bare θ-TaN(0001), ending in Ta, changing the element", "Adsorption of the radicals CH3, NH2, OH and F on bare θ-TaN(0001), ending in Ta, changing the element", "Adsorption of F on the bare close-packed faces of TiN, TaN and WC, changing the compound"], "definition": "The energy of the slab with one adsorbate, less those of the relaxed clean slab and the free adsorbate, so that a negative one means binding. It has no zero-point, thermal or spin–orbit term.", "slab": "The slab was cut from the bulk crystal, with 7 atomic layers, and Ta outermost on both sides. The lowest 3 are held at the bulk's places. Its cell has 48 Ta and 36 N, and one adsorbate on one side, which is 1.12 per nm².", "structures": "A value beyond DFT is from single points on r²SCAN+rVV10's lattice and structures, and not at its own minimum. The structure with the adsorbate is the lowest found in which it stays whole, from poses that learned potentials proposed. It is bonded to 3 Ta of the surface, in a hollow with an atom of the next layer beneath it.", "methods": {"RPA": "Exact exchange and the RPA's correlation on PBEsol's orbitals, with PAW, cutoffs of 570 eV for the orbitals and 200 eV for the response, and the DFT code's own corrections for that cutoff and for the mesh. It takes the whole slab, without spin, in a cell 22 Å high, with a shifted 2×2 mesh, and the free adsorbate in a box, spin-polarised, with 1 unpaired electron. The slab has Fermi–Dirac smearing of 0.1 eV.", "the functionals": "Plane-wave PAW DFT, with a dipole correction and Gaussian smearing of 0.2 eV, extrapolated to none. r²SCAN+rVV10 relaxed the slabs at a cutoff of 570 eV with a shifted 2×2 mesh, and their energies are single points with a shifted 3×3 mesh. rev-vdW-DF2, vdW-DF2 and RPBE each relaxed the lowest structure and its references again, with no search of its own (so a looser form may be lower in it) and with the slab scaled to its own lattice, at 510 eV (570 for vdW-DF2). The free adsorbate is in a box, at Γ with 0.01 eV of smearing. The DFT code's cutoffs are the middle of a smooth edge, and its single points have its search for lower electronic states. The slab's runs have no spin, and that with the adsorbate was tested for a magnetic state."}, "known_errors": {"beyond DFT": "This sort of face and adsorbate is unchecked against measurements. In tests of convergence alone, a finer mesh or a higher response cutoff moved the RPA by 0.01 eV (1%) on average.", "the functionals": "Against 5 measured energies of small molecules on RuO₂, IrO₂ and TiN, r²SCAN+rVV10 failed our check. It missed them by 0.47 eV on average (41% of their mean), mostly binding too strongly. The other methods' errors in the energies were 31% in rev-vdW-DF2, 17% in vdW-DF2 and 36% in RPBE. None of those adsorbates had F. Against the RPA on its own structures, on Cu, Ru, Mo and TiN, r²SCAN+rVV10 bound molecules more strongly by 0.42 eV on average (44%, in 38 cases), and atoms and radicals by 0.45 eV (12%, in 17). rev-vdW-DF2 did so by 21% and 13%. In 70 random cases, two searches that were at least as thorough as this one differed by over 0.05 eV in five (by up to 1.2 eV, or about 50%), and in a sixth only one of them found a minimum with the molecule whole. So a lower structure is missed in a few per cent or more. In 25 cases, 1.3 to 2 times the area moved the energy by 0.02 eV on average (1%), and 0.19 at most. On ten metallic faces two more held layers moved CO's and O's energies by 0.06 eV on average (2%), and by 0.13 at most."}, "notes": ["θ-TaN has the structure of WC, and isn't the usual hexagonal phase, ε. Barrier films are mostly cubic or amorphous.", "The energies here count from a higher, metastable form."], "adsorption_energy_eV": {"RPA": -5.38, "r²SCAN+rVV10": -6.16, "rev-vdW-DF2": -6.07, "vdW-DF2": -5.81, "RPBE": -5.48}, "agreement": "All the methods agree on the sign.", "structure": {"about": "In Å, from the slab's nearest atom, with z along the outward normal.", "cell_ang": [[10.15, 0.0, 0.0], [-5.075, 8.79, 0.0], [0.0, 0.0, 26.0]], "adsorbate": ["F 0.85 1.48 1.35"], "nearest_atoms_of_the_slab": ["Ta 0.00 0.00 0.00", "Ta 0.00 3.00 0.00", "Ta 2.60 1.50 0.00", "N 0.87 1.50 -1.43", "Ta -2.55 1.50 0.00", "Ta 2.57 -1.46 0.00", "Ta 2.57 4.45 0.00", "N -1.67 0.02 -1.46", "N 0.86 -1.44 -1.46", "N -1.67 2.97 -1.46"]}, "run_times": ["the RPA on PBEsol's orbitals, in the DFT code, 3 runs (1 to 85 atoms): 12 to 144 s each on one H100."]}